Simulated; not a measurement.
{"material": "amorphous Ta₆₀Hf₄₀ oxide", "nominal_atomic_percent": {"Hf": 12.12, "O": 69.7, "Ta": 18.18}, "how_its_cells_were_made": "The learned potential PET-MAD-S 1.6 cooled 6 melts of about 99 atoms (starting temperature 4300 to 4500 K) at 95 to 99 K/ps, with its pressure corrected to DFT's, to 45% of their starting temperature, and then to 300 K in a few ps. VASP, in r²SCAN+rVV10 without spin, then relaxed each glass's atoms and volume at 0 K. Springs kept the hot anions from pairing. So fast a quench leaves more disorder than a real glass has, and the composition may really crystallise or unmix.", "cell": "Number 1 of 6. One cell's values scatter about the glass's.", "atoms_in_the_cell": {"Hf": 12, "O": 69, "Ta": 18}, "structure": {"method": "A learned potential's quench, last relaxed in r²SCAN+rVV10 by our DFT code.", "cubic_cell_side_angstrom": 10.872, "positions_angstrom": {"Hf": [[6.07, 2.21, 10.46], [1.1, 1.59, 8.64], [1.99, 5.04, 1.91], [8.18, 3.72, 5.43], [2.77, 7.49, 4.11], [8.06, 1.31, 7.89], [6.16, 1.39, 4.97], [7.47, 4.21, 2.4], [8.09, 1.04, 2.25], [5.44, 9.96, 10.83], [7.42, 6.84, 0.39], [7.84, 4.7, 8.53]], "O": [[6.29, 8.03, 7.61], [5.52, 6.18, 0.29], [7.01, 7.9, 5.01], [10.78, 2.67, 9.78], [4.12, 5.76, 8.52], [8.6, 3.29, 7.33], [0.83, 3.44, 1.15], [6.81, 2.56, 1.36], [6.12, 4.1, 9.46], [8.44, 9.64, 2.51], [9.94, 0.88, 3.43], [3.68, 7.59, 5.98], [10.07, 5.28, 5.84], [3.12, 1.76, 8.1], [3.86, 9.03, 10.07], [7.13, 7.33, 2.34], [2.1, 1.33, 10.6], [4.21, 3.14, 10.71], [7.12, 8.75, 10.41], [1.25, 0.7, 5.07], [1.74, 6.11, 5.3], [0.14, 5.69, 0.7], [9.31, 7.7, 0.69], [2.81, 5.46, 0.13], [4.76, 8.54, 4.1], [3.97, 9.66, 7.51], [1.42, 10.46, 8.5], [1.51, 1.67, 2.61], [0.65, 2.56, 6.74], [9.5, 9.31, 9.57], [9.65, 0.54, 0.82], [10.22, 2.93, 4.77], [10.86, 9.31, 1.74], [8.24, 4.99, 0.66], [7.64, 10.24, 8.0], [5.7, 4.78, 2.89], [7.74, 2.58, 3.65], [9.7, 7.73, 4.12], [1.64, 7.14, 2.25], [5.5, 0.53, 9.26], [3.29, 3.48, 2.19], [8.27, 5.25, 4.02], [1.26, 8.25, 10.29], [2.56, 3.24, 4.78], [0.66, 4.39, 3.48], [4.23, 5.06, 5.82], [4.76, 0.87, 0.72], [3.37, 0.4, 2.7], [6.17, 3.52, 5.29], [7.27, 0.1, 0.53], [9.64, 4.89, 9.33], [4.72, 2.24, 3.79], [7.8, 6.66, 9.21], [1.71, 4.66, 7.31], [5.36, 9.14, 1.72], [8.29, 1.43, 5.75], [2.07, 7.48, 7.86], [9.33, 3.01, 1.67], [6.08, 1.7, 7.12], [9.05, 7.81, 6.94], [5.99, 10.33, 5.91], [1.3, 8.93, 4.12], [3.38, 5.71, 3.35], [7.61, 5.51, 6.6], [10.07, 0.84, 7.65], [9.95, 10.13, 5.41], [4.02, 0.83, 5.66], [6.65, 0.08, 3.45], [7.89, 2.32, 9.58]], "Ta": [[3.13, 1.78, 1.16], [8.1, 8.5, 8.44], [4.5, 0.67, 7.58], [8.59, 6.75, 5.4], [10.34, 1.12, 5.75], [3.0, 5.96, 6.98], [8.93, 9.78, 0.46], [4.44, 5.04, 10.21], [2.85, 1.35, 4.23], [0.38, 7.61, 0.89], [2.41, 8.96, 8.89], [5.34, 8.64, 6.16], [4.45, 4.14, 4.15], [6.48, 8.88, 3.15], [10.84, 2.65, 2.82], [0.79, 4.29, 5.61], [10.42, 9.42, 3.72], [10.11, 4.02, 0.02]]}}, "density": {"method": "The volume that VASP's r²SCAN+rVV10 gave after the learned potential's quench.", "known_error": "It was 4% from the measured density (root mean square) in 45 oxide glasses and dense films.", "g_per_cm3": 8.4}, "thermal_conductivity": {"method": "Calculated by the harmonic theory of Allen and Feldman, in r²SCAN+rVV10 without spin, by our plane-wave PAW DFT code. That relaxed the cell's atoms again at its volume, to 0.003 eV/Å, and found its force constants by perturbation theory, at 500 eV and Γ. They were interpolated to 4×4×4 wavevectors, with the long-ranged forces of the Born charges. A mode's diffusivity sums its couplings to the others by the heat flux, and we gave that sum's delta function a Gaussian's standard deviation of 1.2 meV, which is four spacings of the lower half of the modes. The modes have Bose–Einstein statistics, and the structure is frozen at every temperature. Anharmonicity, the long free paths of sound waves, any electrons' heat and a film's interfaces are left out.", "known_error": "It usually reads low, and it failed its check on films. For about 55 bulk oxide glasses at room temperature, it gave a median 0.8 of the measured value, and 0.65 to 1.1 for eight in ten. About a quarter of those were measured as diffusivities, which we multiplied by our own heat capacities. For 19 oxide and nitride films the median was 0.8 too, but that range was 0.5 to 1.6, and it predicted the changes between one laboratory's films no better than assuming none. In–Zn and In–Ga–Zn oxides read 0.45 to 0.75, and no oxide of Hf or Zr could be checked. Other temperatures are nearly unchecked, and the cold values can be much lower still, as Si₃N₄'s was at 100 K.", "at_300_k_w_per_m_k": 0.773, "along_x_y_and_z_at_300_k_w_per_m_k": [0.744, 0.766, 0.81], "by_temperature_w_per_m_k": {"100 K": 0.389, "150 K": 0.529, "200 K": 0.635, "250 K": 0.715, "300 K": 0.773, "400 K": 0.85, "500 K": 0.894, "600 K": 0.92}}, "dielectric_response": {"method": "Perturbation theory in r²SCAN+rVV10 by our DFT code, on a shifted 2×2×2 mesh, with the ions' part from the harmonic modes at Γ. One soft mode can dominate that part in a cell.", "known_error": "These weren't themselves checked against measurements. In 356 oxide cells both constants were a median 2% above those of a method in VASP, whose static constant erred by about 25% against measured oxides. That one was 1.6 to 1.8 times too high for five of nine films with much La or Zr, and only 0.4 to 0.6 of the four highest measured constants, those of Nb₂O₅, SrTa₂O₆, LaLuO₃ and a bismuth borate.", "electronic_dielectric_constant": 4.44, "static_dielectric_constant": 23.1, "mean_born_charges_e": {"Hf": 5.27, "O": -2.51, "Ta": 6.09}}, "run_times": ["r²SCAN+rVV10 relaxation, perturbation theory with a field and Allen–Feldman sums in our DFT code (99 atoms): 687 s on 16 vCPUs (AMD EPYC)."]}